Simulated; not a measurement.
{"formula": "Ca4In3Ga", "space_group": "P4/mmm", "property": "electric field gradients and quadrupole couplings", "method": {"name": "r²SCAN", "program": "dft", "known_error": "In our tests on 74 crystals, 83 quadrupole couplings of various elements lay typically 10% from the measured ones, and within 25% four times in five, though small ones can be far off."}, "notes": ["The gradients are for atoms at rest. Vzz is the tensor's principal value of largest size. A coupling is the size of eQVzz/h, for the isotope's tabulated quadrupole moment Q (Stone, IAEA, INDC(NDS)-0833, 2021). A site's number counts its element's sites in the structure's order.", "Spin–orbit coupling is left out, which can move the gradients at and beside In. In our tests it moved some heavy elements' by next to nothing, and Bi's in Bi₂Se₃ by over half."], "structure": {"cell": {"a": 3.788, "c": 15.232}, "sites": [["Ca", "2g", 0, 0, 0.1273], ["Ca", "2g", 0, 0, 0.3849], ["In", "1c", 0.5, 0.5, 0], ["In", "2h", 0.5, 0.5, 0.2557], ["Ga", "1d", 0.5, 0.5, 0.5]], "relaxed_in": "r²SCAN", "starting_structure": "a calculated one from the Alexandria database"}, "values": {"sites": {"Ca1": {"Vzz_1e21_V_per_m2": null}, "Ca2": {"Vzz_1e21_V_per_m2": 0.21, "asymmetry": 0.0, "isotope": "43Ca", "quadrupole_coupling_size_MHz": 0.205, "highest_NQR_line_MHz": 0.044}, "In1": {"Vzz_1e21_V_per_m2": null}, "In2": {"Vzz_1e21_V_per_m2": -0.97, "asymmetry": 0.0, "isotope": "115In", "quadrupole_coupling_size_MHz": 18.1, "highest_NQR_line_MHz": 3.02}, "Ga": {"Vzz_1e21_V_per_m2": 1.19, "asymmetry": 0.0, "Vzz_axis": "along c", "isotope": "69Ga", "quadrupole_coupling_size_MHz": 4.9, "highest_NQR_line_MHz": 2.45}}}, "ground_state": {"method": "r²SCAN", "program": "dft", "energy_above_hull_meV_per_atom": 23, "magnetic_order": "none"}, "notes_on_the_results": {"notes": ["In 10²¹ V/m², Vzz comes out as −0.05 (asymmetry 0.00) at Ca1 and −0.18 (asymmetry 0.00) at In1. That isn't given as a value, since it changes much with the k-points.", "By Löwdin's projections, Ga's p orbital along the axis of Vzz holds 0.76 electrons, and the two across it 0.79 each on average. These counts move charge from anions to cations, so they compare only between sites with like neighbours, and to about 0.03 electron. In our tests an imbalance of under 0.2 electron followed the gradient poorly.", "At Ca2 and In2, a coarser mesh of k-points may change the gradient by up to a quarter, or by 0.04 × 10²¹ V/m² where it is small."]}, "run_times": {"this_property": ["r²SCAN single point with electric field gradients (8 atoms, 1,800 k-points): 14 s on 16 vCPUs (AMD EPYC).", "r²SCAN single point with electric field gradients (8 atoms, 864 k-points): 23 s on 4 vCPUs (AMD EPYC).", "r²SCAN single point (8 atoms, 392 k-points): 21 s on 4 vCPUs (AMD EPYC).", "Together these used 6.7 vCPU-minutes."]}}